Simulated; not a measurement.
{"formula": "Cs2NaSbF6", "space_group": "R-3m", "property": "refractive index and optical absorption", "method": {"name": "r²SCAN by independent particles, moved to HSE06's gap, without excitons, local fields, phonons or spin–orbit coupling", "program": "dft", "known_error": "In our tests on 54 crystals with direct gaps over 1.2 eV, it missed the refractive index measured below the gap by 3% on average, while Abbe numbers were about a quarter too high, and absorption near the edge was often only half the measured."}, "notes": ["If p, d or f levels of Sb form a band edge, spin–orbit coupling mixes them, which can shrink the spread between polarisations.", "The onsets rest on HSE06's gap, which is too narrow in such halides, and leave out excitons, which lower a real edge and so take back part of that error. In our tests on five, that gap lay from 1.5 eV under the measured edge of absorption to 0.3 above it.", "The remaining notes are on the crystal's structure and ground state.", "The gap of a halide in r²SCAN is typically 25 to 35% too narrow, by our tests.", "With spin–orbit coupling a gap in r²SCAN is usually too narrow, so it needn't be nearer the real one than the gap without."], "caution": "Some of these results are doubtful; see the notes after them.", "structure": {"cell": {"a": 6.488, "c": 32.272}, "sites": [["Cs", "6c", 0, 0, 0.1257], ["Cs", "6c", 0, 0, 0.2815], ["Na", "6c", 0, 0, 0.4045], ["Sb", "3a", 0, 0, 0], ["Sb", "3b", 0, 0, 0.5], ["F", "18h", 0.1523, 0.8477, 0.4573], ["F", "18h", 0.1589, 0.8411, 0.0398]], "relaxed_in": "r²SCAN", "starting_structure": "a calculated one from the Open Quantum Materials Database"}, "values": {"refractive_index_at_long_wavelengths": 1.6, "electronic_permittivity": 2.56, "refractive_index_at_589_nm": 1.63, "birefringence_at_long_wavelengths": 0.005, "birefringence_at_589_nm": 0.002, "abbe_number": 34, "onset_of_direct_absorption_at_1_per_μm_eV": 5.37, "onset_above_band_gap_eV": 0.04, "onset_of_direct_absorption_at_10_per_μm_eV": 5.41, "direct_absorption_at_589_nm_per_μm": 0, "efficiency_of_an_ideal_solar_cell_0.5_μm_thick_by_direct_absorption_percent": 0.0}, "ground_state": {"method": "r²SCAN", "program": "dft", "energy_above_hull_meV_per_atom": 86, "magnetic_order": "none"}, "notes_on_the_results": {"notes": ["Every transition is moved up by 0.86 eV, which makes the least direct gap 5.37 eV, as in HSE06. The band gap in HSE06 is 5.33 eV, and without phonons nothing is absorbed between the two.", "The transition across r²SCAN's least direct gap, at Γ, is allowed: its Kane energy 2|p|²/m is 1.54 eV, as a mean over polarisations (2.3 across c and 0.00 along c). That is summed over the 2 transitions within about 0.03 eV of the lowest.", "Some polarisation reaches 1 per μm at 5.37 eV, and at 5.51 eV all of them do, a spread of 0.14 eV. By axis, it is first reached at 5.37 eV across c and 5.51 eV along c.", "Up to 12 eV, the mean ε₂, smoothed by 0.1 eV, has 5 peaks, of which the lowest in energy and the most prominent are 3.4 at 5.7 eV, 2.9 at 6.2 eV, 1.3 at 6.6 eV and 3.2 at 9.3 eV.", "Spin–orbit coupling, which is left out, narrows the least direct gap by 0.25 eV, and may move the onsets by as much.", "The remaining notes are on the crystal's structure and ground state.", "Another structure of this formula, one from the Materials Project in space group Fm-3m, lies 22 meV per atom below the crystal."]}, "run_times": {"this_property": ["HSE06 single point with band energies (20 atoms, 16 k-points, bands at 3 k-points): 30 s on 16 vCPUs (Intel Xeon).", "r²SCAN single point with independent-particle optics (20 atoms, 49 k-points, 160 bands, k·p interpolation between the k-points): 59 s on 4 vCPUs (Intel Xeon).", "r²SCAN single point with independent-particle optics (20 atoms, 49 k-points, 1 k-point for the optics, 45 empty bands): 26 s on 4 vCPUs (Intel Xeon).", "Together these used 14 vCPU-minutes."]}}